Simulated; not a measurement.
{"formula": "CrCoRh6", "space_group": "P4/mmm", "property": "pair of antisites", "of": {"defect": "Co and Cr on each other's sites", "charge": 0}, "method": {"name": "r²SCAN supercell, relaxed in a fixed cell", "program": "dft", "known_error": "It wasn't checked against measurement; in our tests larger cells changed it by up to 0.52 eV, and may change it by more where the two atoms aren't neighbours or leave their sites."}, "notes": ["Two nearby atoms of unlike elements, from among Co, Cr and Rh, were exchanged in an antiferromagnetic supercell of 64 atoms that repeats every 10.6 Å, and all atoms were relaxed in the fixed cell.", "An element's sites are numbered in the order in which the structure lists them.", "The remaining notes are on the crystal's structure and ground state.", "r²SCAN puts the magnetic metals Cr, Fe and Co too low in energy beside many of their compounds, so one that has been made can seem unstable, most of all where that element is among its competing phases.", "r²SCAN can give a metal moments that are too large, or that the real one lacks, and can choose the wrong order."], "values": {"energy_to_exchange_two_nearby_atoms_eV": 0.3}, "structure": {"cell": {"a": 5.338, "c": 3.753}, "sites": [["Cr", "1a", 0, 0, 0], ["Co", "1c", 0.5, 0.5, 0], ["Rh", "2f", 0, 0.5, 0], ["Rh", "4k", 0.2497, 0.2497, 0.5]], "relaxed_in": "r²SCAN", "starting_structure": "a calculated one from the Alexandria database"}, "ground_state": {"method": "r²SCAN", "program": "dft", "energy_above_hull_meV_per_atom": 19, "magnetic_order": "antiferromagnetic"}, "notes_on_the_results": {"notes": ["The cheapest pair is Co–Cr (3.77 Å), whose exchange takes 0.30 eV.", "The mean distance to the atoms that were nearest to each site goes from 2.66 to 2.67 Å with Cr on Co's site (12 Rh) and from 2.66 to 2.67 Å with Co on Cr's site (12 Rh).", "The exchanged atoms' moments: Cr +2.8 μB, against −2.6 on its own site; Co −2.1 μB, against −2.3 on its own site. Each is counted in a sphere whose size follows the atom's shortest bond, so part of a change can come from that. It has a net moment of 4.65 μB.", "A learned potential (PET-OMat) gave DFT its first guesses, and found no other low minimum by pushing the atoms around this pair, leaving aside any in which it goes back. Also relaxed: Co–Rh1 (2.67 Å), 0.11 eV higher; Co–Rh2 (2.66 Å), 0.14 eV higher; Cr–Rh2 (2.66 Å), 0.54 eV higher; Cr–Rh1 (2.67 Å), 0.58 eV higher. Part of that comparison is only on the relaxation's coarser k-points."]}, "run_times": {"this_property": ["The learned potential PET-OMat, relaxations of a supercell with an antisite pair (64 atoms, 5 defect positions): 27 s on 16 vCPUs (AMD EPYC).", "r²SCAN relaxation in a fixed cell, 8 runs (64 atoms, 16 k-points, spin-polarised): from 73 s (5 steps) to 5.0 min (4 steps) on 16 vCPUs, summing to 24 min.", "r²SCAN single point, 18 runs (spin-polarised): from 42 s (16 atoms, 768 k-points) to 21 min (64 atoms, 192 k-points) on 16 vCPUs, summing to 65 min.", "r²SCAN single point (16 atoms, 64 k-points, spin-polarised): 31 s on 4 vCPUs (Intel Xeon).", "Together these used 24 vCPU-hours.", "Its runs, timed or not, include those on the perfect crystal."]}}